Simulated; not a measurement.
{"formula": "MgPd7Cu4", "space_group": "P-1", "property": "barrier to an atom's migration", "of": {"atom": "Pd", "mechanism": "vacancy", "path": "the easiest"}, "method": {"name": "r²SCAN in a supercell, on paths from nudged elastic bands in the learned potential PET-MAD", "program": "The DFT code, with UPET 0.3.1 and ASE 3.30 for the paths", "known_error": "For vacancies in eight pure metals in our tests, plain r²SCAN missed measured barriers by 0.12 eV on average."}, "notes": ["The barrier is the least energy, above the lowest form of one isolated vacancy, at which the hops that were found join into an endless path. The energy to make the vacancy, its binding to other defects, and zero-point motion are left out.", "The supercell has 72 atoms and repeats every 10.2 Å, with the crystal's lattice held. The vacancy is neutral, since the crystal is a metal.", "The potential's own figures, the neighbours at the saddle and the size corrections come from structures that the learned potential PET-MAD relaxed and DFT didn't. The potential was trained on r²SCAN.", "Each energy has its own size correction, for the strain between the defect and its periodic copies, which the potential finds in a cell of 288 atoms.", "An element's sites are numbered in the order in which the structure lists them.", "The search follows a limited number of forms and hops, and can miss a lower path.", "Fixed settings of the search for hops, unless a run says otherwise: BFGS relaxes the defect's forms to 0.015 eV/Å or for 150 steps, whichever comes first. Each hop is first relaxed halfway along, in up to 5 of the roomiest ways past the atoms in between. Only hops that may bear on a barrier, and a few more, get a band, by one of those ways. Another way gets one only if its middle lies below that band's top, so a lower way can be missed. A band starts with 5 to 9 images between its ends, and has springs of 1 eV/Å² and the improved tangent. FIRE moves it to 0.3 eV/Å or for 25 steps, and then, with its top image climbing and looser limits for the others, to 0.04 eV/Å or for 80 steps. A band that passes a resting place is split there. A top image that hasn't settled is then moved on its own, by BFGS. A hop is given up if its ends relax to other places, if over 0.12 eV/Å is left on its top image, or if an atom jumps over 2.2 Å between images. In a larger cell BFGS relaxes each form and saddle to 0.01 eV/Å or for 110 steps, with a saddle kept from moving along its unstable mode, or along its band if none is found. It counts as lost there if its fastest atom's distance to one of its 4 nearest neighbours changes by over 0.3 Å. Any band still running 120 minutes into the search is stopped, and so is any relaxation at 180 minutes.", "Fixed settings of the denser bands in PET-MAD: up to 12 hops that still have no saddle, and may decide the easiest path or the barrier that was asked for, get such bands from two starts, and keep the lower. Those have 7 to 35 images between their ends, whatever number the run has set, and springs of 5 eV/Å². FIRE moves them whole for up to 250 steps, and only then do their top images climb, by BFGS. They are given up 220 minutes into the search, and in this potential the search's other two limits on time are 180 minutes longer than usual.", "Fixed settings of DFT's correction of a hop: it takes up to 10 quasi-Newton steps, which start from the potential's force constants and move no atom over 0.2 Å. They end once the next is predicted to change the energy by under 0.02 eV, or 0.06 after the last that is allowed, and that change is added. A saddle whose first forces reach 0.15 eV/Å (rms) is also tested by a step off it, if any step is left."], "values": {"barrier_eV": 0.79, "path_crosses_the_crystal": "along [1 −1 0]", "hops_calculated_in_DFT": [{"between": "Pd3 and Pd3", "length_Å": 2.67, "direction": "along [1 1 −1]", "saddle_above_the_lowest_form_eV": 0.65}, {"between": "Pd3 and Pd2", "length_Å": 2.72, "direction": "along [2 −1 0]", "saddle_above_the_lowest_form_eV": 0.76}, {"between": "Pd2 and Pd2", "length_Å": 2.68, "direction": "along [−2 1 2]", "saddle_above_the_lowest_form_eV": 0.79}, {"between": "Pd1 and Pd3", "length_Å": 2.77, "direction": "along [−2 1 2]", "saddle_above_the_lowest_form_eV": 0.81}, {"between": "Pd4 and Pd4", "length_Å": 2.66, "direction": "along b", "saddle_above_the_lowest_form_eV": 0.85}, {"between": "Pd4 and Pd3", "length_Å": 2.77, "saddle_above_the_lowest_form_eV": 0.95}], "energy_above_the_lowest_form_eV": {"Pd1": 0.0, "Pd4": 0.11}, "neighbours_of_the_moving_atom": {"at_the_limiting_saddle": "4 Cu at 2.48 Å and 2 Pd at 2.88 Å", "nearest_other_atom_there": "Cu at 2.97 Å", "nearest_Cu_there_had_they_not_moved": "2.32 Å", "nearest_Cu_when_it_is_on_its_lattice_site": "6 at 2.61 to 2.75 Å"}, "size_correction_in_the_barrier_eV": 0.0, "by_the_learned_potential_alone": {"barrier_eV": 0.85, "energies_along_the_limiting_hop_without_size_correction_eV": [0.32, 0.45, 0.7, 0.86, 0.72, 0.45, 0.32], "limiting_hop_bows_by_Å": 0.0}}, "structure": {"cell": {"a": 4.722, "b": 5.367, "c": 7.143, "alpha": 76.92, "beta": 72.07, "gamma": 88.86}, "sites": [["Mg", "1a", 0, 0, 0], ["Pd", "1c", 0, 0.5, 0], ["Pd", "2i", 0.1694, 0.9182, 0.3397], ["Pd", "2i", 0.3242, 0.3333, 0.6609], ["Pd", "2i", 0.4941, 0.7488, 0.9969], ["Cu", "2i", 0.1674, 0.4176, 0.3315], ["Cu", "2i", 0.3417, 0.8286, 0.6612]], "relaxed_in": "r²SCAN", "starting_structure": "a calculated one from the Alexandria database"}, "ground_state": {"method": "r²SCAN", "program": "dft", "energy_above_hull_meV_per_atom": 39, "magnetic_order": "none"}, "notes_on_the_results": {"notes": ["As the potential relaxes it, without DFT, the vacancy is lowest at Pd1. It is 0.13 eV higher at Pd4, 0.18 eV higher at Pd3 and 0.33 eV higher at Pd2.", "For the lowest vacancy, the limiting saddle, the other form and 4 of the other saddles, DFT's energy is that of a structure which the potential relaxed and DFT didn't, since DFT's forces on it were already small. Only hops between Pd's own sites were tried, though in an alloy a path through another element's may be lower.", "On the potential's vacancy and saddle, r²SCAN found forces of 0.04 eV/Å (rms), for which the change from relaxing, under 0.02 eV, was only estimated.", "Of 19 candidate hops, the potential has a finished band for 12. With no correction for the cell's size, it has the limiting hop's top at 0.86 eV. The lowest hops that this calculation left to the potential are one from Pd4 to Pd2, of 2.70 Å along [1 1 −1], with its top at 0.88 eV; one from Pd1 to Pd4, of 2.72 Å along [2 −1 0], at 0.99 eV; one from Pd3 to Pd2, of 2.72 Å along [210], at 1.03 eV. Those with no finished band include one from Pd1 to Pd2, of 3.73 Å, whose roughly relaxed middle lies at 2.78 eV.", "By the potential alone, on structures that it relaxed and with its size corrections, joining hops into one network in the (112) plane takes 0.04 eV more than its own easiest path.", "Joining hops into one network in all three directions takes 0.85 eV, by a calculation that rests partly on structures which only the potential relaxed.", "In the supercell the potential has 0.86 eV for the saddle that limits its own easiest path, and on the same structures, with no atom moved, a second potential, PET-OMat, has 0.83 eV."]}, "run_times": {"this_property": ["The learned potential PET-MAD, relaxations and nudged elastic bands for a vacancy's hops, then single points of the smaller cell in PET-OMat (71 atoms, at least 12 paths, minima and saddles relaxed again with 287 atoms): 6.7 min on 16 vCPUs (AMD EPYC).", "The learned potential PET-MAD, finite-difference Hessian to precondition DFT's steps, 8 runs (71 atoms): 54 to 73 s each on 4 vCPUs (AMD EPYC), summing to 8.7 min.", "r²SCAN single point, 9 runs (71 atoms, 4×4×4 k-mesh): 84 s to 5.0 min each on 16 vCPUs, summing to 25 min.", "Together these used 9.1 vCPU-hours."]}}